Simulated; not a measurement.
{"formula": "PuPt4Au", "space_group": "F-43m", "property": "Mössbauer parameters", "of": {"nucleus": "197Au"}, "method": {"name": "r²SCAN", "program": "dft", "known_error": "Those of linear gold(I) were 11 to 38% too small, and those of square-planar gold(III) up to 1.9 mm/s off, most of all where the measured one is near zero. These runs use the DFT code's usual PAW data, as the ground state did."}, "notes": ["The hyperfine field rests on the calculated magnetic order, leaves out its orbital and dipolar parts, which can be as large, and isn't given as a value. It has hardly been tested at this nucleus, and may be several times off.", "Spin–orbit coupling is left out, which can move the gradients at and beside Pu, Pt and Au. In our tests it moved some heavy elements' by next to nothing, and Bi's in Bi₂Se₃ by over half.", "The gradients are those of the magnetic state, whose order, uneven filling of the orbitals or slight distortion can give a site a gradient or an asymmetry that the structure's symmetry forbids.", "The remaining notes are on the crystal's structure and ground state.", "A partly filled 5f shell has several states in r²SCAN, and a calculation can end in one that is up to 0.1 eV per atom above the lowest, with another gap and another ranking of the magnetic orders. In our tests, r²SCAN's volumes for metals with moments on plutonium ran from 6% too small to 10% too large.", "The ground state's moments on plutonium are the spins alone, without the orbital moments that spin–orbit coupling brings. The real moments on plutonium, and their order, may be quite different, and in many such metals they vanish.", "DFT can miss strong correlation in the 5f bands of plutonium, so the real states at the Fermi level may be quite different.", "r²SCAN can give a metal moments that are too large, or that the real one lacks, and can choose the wrong order."], "caution": "The crystal's structure or ground state is in some doubt; see the notes after the results.", "structure": {"cell": {"a": 7.545}, "sites": [["Pu", "4a", 0, 0, 0], ["Pt", "16e", 0.6245, 0.6245, 0.6245], ["Au", "4c", 0.25, 0.25, 0.25]], "relaxed_in": "r²SCAN", "starting_structure": "a calculated one from the Alexandria database"}, "values": {"sites": {"Au": {"isomer_shift_mm_per_s": null, "quadrupole_splitting_mm_per_s": -0.15, "Vzz_1e21_V_per_m2": -1.38, "asymmetry": 0, "Vzz_axis": "along ⟨111⟩ (towards a neighbouring Pu)", "contact_hyperfine_field_T": null}}}, "ground_state": {"method": "r²SCAN", "program": "dft", "energy_above_hull_meV_per_atom": 0, "magnetic_order": "ferromagnetic", "kind_of_order_is_decided_in_this_method": false}, "notes_on_the_results": {"notes": ["The parameters are for atoms at rest. Velocities are for the γ ray of 77.3 keV. The splitting has the sign of eQVzz, for the ground level's tabulated quadrupole moment Q of +547 mb (Stone, IAEA, INDC(NDS)-0833, 2021).", "At Au the isomer shift comes out as +1.35 mm/s.", "At Au, a coarser mesh of k-points changes the quadrupole splitting by 0.01 mm/s.", "At Au the calculation gives a contact hyperfine field of −84.2 T, counted as positive along the crystal's net spin moment.", "By Löwdin's projections in the DFT code, Au's d orbitals hold 9.69 electrons, and dxy + dx²−y² − (dxz + dyz)/2 − dz² is −0.01, with z along the axis of Vzz. These counts move charge from anions to cations, so they compare only between sites with like neighbours, and to about 0.03 electron. A positive imbalance makes Vzz more positive, but uneven p orbitals, which aren't counted, often outweigh it.", "The isomer shift is against a source in Pt, from the density at the nucleus by a straight line that is fitted to the measured shifts of 12 sites. It misses those by nearly a fifth of their range, so the shift isn't given as a value.", "The structure's symmetry would allow no gradient at Au, but the calculated crystal lies slightly off that symmetry, by too little to be shown.", "The remaining notes are on the crystal's structure and ground state.", "A distortion to a lower symmetry shifts atoms by up to 0.06 Å, which is averaged out in the structure that is given.", "Spin–orbit coupling takes the ground state's density of states at the Fermi level from 0.78 to 0.52 per eV per atom. So large a change may come from a sharp peak, and is then unreliable."]}, "run_times": {"this_property": ["r²SCAN single point with electric field gradients (12 atoms, 864 k-points, spin-polarised): 92 s on 16 vCPUs (Intel Xeon).", "r²SCAN single point with electric field gradients on a coarser k-mesh as a check (12 atoms, 500 k-points, spin-polarised): 5.1 min on 4 vCPUs (Intel Xeon).", "r²SCAN single point (12 atoms, 500 k-points, spin-polarised): 2.8 min on 16 vCPUs (Intel Xeon).", "Together these used 90 vCPU-minutes."]}}